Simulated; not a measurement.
{"formula": "CaTi4S8", "space_group": "R-3m", "property": "plasma frequency and Fermi velocity", "method": {"name": "r²SCAN", "program": "The DFT code and BoltzTraP2 26.3.1", "known_error": "In our tests on 28 metals, its plasma frequencies missed the measured ones by 13% in the median and were mostly too high, most of all in the magnets Fe and FeSn, at 1.7 and 2.6 times the measured."}, "notes": ["BoltzTraP2 interpolated the bands from 85 irreducible k-points. The sums over the Fermi surface are at 300 K, without spin–orbit coupling. The plasma frequency is Drude's, unscreened. All electrons are taken to have one mean free path λ, which isn't calculated. Correlations that make electrons heavier are left out.", "These are the figures of the magnetic order that is given, and can change much with that order.", "The remaining notes are on the crystal's structure and ground state.", "Without a U, r²SCAN can turn an insulating sulfide or selenide with moments into a metal, as r²SCAN did GaV₄S₈ in our tests, though most such metals had no gap in HSE06 either."], "caution": "The crystal's structure or ground state is in some doubt; see the notes after the results.", "values": {"plasma_frequency_eV": 1.81, "rms_fermi_velocity_1e5_m_per_s": 2.72, "resistivity_times_mean_free_path_1e-16_ohm_m2": 42.7, "lowest_plasma_frequency_eV": 1.64, "highest_plasma_frequency_eV": 2.13, "resistivity_times_mean_free_path_along_best_axis_1e-16_ohm_m2": 31.7, "resistivity_times_mean_free_path_along_worst_axis_1e-16_ohm_m2": 51.7, "spin_polarisation_of_current_percent": 16}, "structure": {"cell": {"a": 7.248, "c": 17.287}, "sites": [["Ca", "3a", 0, 0, 0], ["Ti", "3b", 0, 0, 0.5], ["Ti", "9e", 0.5, 0, 0], ["S", "6c", 0, 0, 0.2573], ["S", "18h", 0.1548, 0.8452, 0.5833]], "relaxed_in": "r²SCAN", "starting_structure": "a calculated one from the Alexandria database"}, "ground_state": {"method": "r²SCAN", "program": "dft", "energy_above_hull_meV_per_atom": 56, "magnetic_order": "ferromagnetic", "kind_of_order_is_decided_in_this_method": false}, "notes_on_the_results": {"notes": ["The plasma frequency is 1.64 eV in the ab plane and 2.13 along c, with a root mean square of 1.81.", "The resistivity times λ is 51.7 × 10⁻¹⁶ Ω m² in the ab plane and 31.7 along c, with a harmonic mean of 42.7.", "The mean plasma frequency is 1.38 eV for the majority spin and 1.18 eV for the minority spin, which add in squares. In these sums the two spins have 0.24 and 0.11 states per eV and atom, with root-mean-square velocities of 2.50 and 3.16 × 10⁵ m/s. With one relaxation time, the current's spin polarisation is 16%, in favour of the majority spin.", "The remaining notes are on the crystal's structure and ground state.", "The crystal lies 56 meV per atom above another structure of this formula, one from the Materials Project in space group R-3m too but with its atoms arranged differently.", "The magnetic order is undecided, since the lowest states are too close to rank with confidence. DFT often gives a metal weak moments that the real one lacks, so this one's may not be real."]}, "run_times": {"this_property": ["r²SCAN single point with band energies, 3 runs (13 atoms, 484 k-points, spin-polarised): from 24 s (bands at 44 k-points) to 59 s (bands at 320 k-points) on 16 vCPUs (Intel Xeon), summing to 1.8 min.", "BoltzTraP2, band interpolation and Boltzmann transport, 2 runs (13 atoms, 9 bands): 5 s (85 irreducible k-points) and 6 s (44 irreducible k-points) on 4 vCPUs (AMD EPYC).", "Together these used 30 vCPU-minutes."]}}